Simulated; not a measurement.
{"formula": "MnO2", "space_group": "Pnma", "property": "electronic permittivity and Born charges", "method": {"name": "HSE06 perturbation theory, with the ions held, on the structure from r²SCAN+U (U = 1.7 eV on Mn), in its magnetic order", "program": "dft", "known_error": "In our tests of HSE06 on 15 magnetic insulators, beside four in which it gave no value or didn't finish, the electronic permittivity was typically 6% from the measured one, and no crystal's mean error was much over 10%, except in two compounds of Eu, whose values were 20 and 51% too high."}, "notes": ["The indices and the reflectance, at normal incidence, hold well below the gap and above the vibrations, and the polarisability is by Clausius and Mossotti's relation. A single permittivity is a mean over directions, and the single index and the reflectance follow from the mean electronic permittivity. The principal indices are listed lowest first, and the birefringence is their spread.", "Tensors have x along a and y in the plane of a and b, and a Born tensor is that of the atom at its site's listed position, with a row for each direction of the field. An element's sites are numbered in the structure's order.", "The structure's stability wasn't tested in HSE06.", "The remaining notes are on the crystal's structure and ground state.", "In our tests on oxides, the gap in r²SCAN with a U missed measured ones by 0.5 eV on average, and was about as often too wide as too narrow.", "r²SCAN+U can choose the wrong magnetic order, or give one to a crystal that really has none."], "structure": {"cell": {"a": 9.24, "b": 2.863, "c": 4.52}, "sites": [["Mn", "4c", 0.1347, 0.25, 0.0285], ["O", "4c", 0.28, 0.25, 0.3211], ["O", "4c", 0.4655, 0.25, 0.7145]], "relaxed_in": "r²SCAN+U (U = 1.7 eV on Mn)", "starting_structure": "a measured one from the Crystallography Open Database"}, "values": {"electronic_permittivity": 7.11, "refractive_index": 2.67, "principal_refractive_indices": [2.23, 2.825, 2.896], "birefringence": 0.666, "reflectance_below_the_gap": 0.207, "electronic_polarisability_Å3_per_formula_unit": 4.79, "electronic_permittivity_tensor": [[7.98, 0, 0], [0, 8.38, 0], [0, 0, 4.97]], "born_charges_e": [{"site": "Mn", "mean": 4.72, "tensor": [[5.37, 0, 0.81], [0, 5.81, 0], [0.64, 0, 2.98]]}, {"site": "O1", "mean": -2.63, "tensor": [[-2.77, 0, -2.03], [0, -3.0, 0], [-1.45, 0, -2.11]]}, {"site": "O2", "mean": -2.09, "tensor": [[-2.6, 0, 0.17], [0, -2.8, 0], [0.08, 0, -0.87]]}]}, "measured": ["Measured on MnO2 (phase not stated): refractive index 2.25 (at 589 nm).", "Measured on MnO2 (phase not stated): refractive index 2.4."], "ground_state": {"method": "r²SCAN+U", "program": "dft", "energy_above_hull_meV_per_atom": 0, "magnetic_order": "antiferromagnetic"}, "run_times": {"this_property": ["HSE06 single point (12 atoms, 32 k-points, spin-polarised): 18 s on 16 vCPUs (AMD EPYC).", "HSE06 DFPT permittivity and Born charges with their ground state (12 atoms, 32 k-points, further k-points of its own for the field's response, spin-polarised): 2.6 min on 16 vCPUs (AMD EPYC).", "Together these used 46 vCPU-minutes."]}}